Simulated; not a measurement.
{"formula": "Pd5In2Al", "space_group": "Pbam", "property": "plasma frequency and Fermi velocity", "method": {"name": "r²SCAN", "program": "The DFT code and BoltzTraP2 26.3.1", "known_error": "In our tests on 28 metals, its plasma frequencies missed the measured ones by 13% in the median and were mostly too high, most of all in the magnets Fe and FeSn, at 1.7 and 2.6 times the measured."}, "notes": ["BoltzTraP2 interpolated the bands from 2496 irreducible k-points. The sums over the Fermi surface are at 300 K, without spin–orbit coupling. The plasma frequency is Drude's, unscreened. All electrons are taken to have one mean free path λ, which isn't calculated. Correlations that make electrons heavier are left out."], "structure": {"cell": {"a": 5.561, "b": 10.924, "c": 4.193}, "sites": [["Pd", "2a", 0, 0, 0], ["Pd", "4g", 0.0689, 0.2662, 0], ["Pd", "4h", 0.1806, 0.5991, 0.5], ["In", "4h", 0.1672, 0.8554, 0.5], ["Al", "2c", 0, 0.5, 0]], "relaxed_in": "r²SCAN", "starting_structure": "a calculated one from the Alexandria database"}, "values": {"plasma_frequency_eV": 4.02, "rms_fermi_velocity_1e5_m_per_s": 5.39, "resistivity_times_mean_free_path_1e-16_ohm_m2": 17.6, "lowest_plasma_frequency_eV": 3.7, "highest_plasma_frequency_eV": 4.23, "resistivity_times_mean_free_path_along_best_axis_1e-16_ohm_m2": 15.4, "resistivity_times_mean_free_path_along_worst_axis_1e-16_ohm_m2": 20.4}, "ground_state": {"method": "r²SCAN", "program": "dft", "energy_above_hull_meV_per_atom": 4, "magnetic_order": "none"}, "notes_on_the_results": {"notes": ["The plasma frequency is 4.23 eV along c, 4.11 along b and 3.70 along a, with a root mean square of 4.02. On their own k-mesh, these sums have 0.34 states per eV and atom at the Fermi level.", "The resistivity times λ is 15.4 × 10⁻¹⁶ Ω m² along c, 17.9 along b and 20.4 along a, with a harmonic mean of 17.6."]}, "run_times": {"this_property": ["r²SCAN single point with band energies, 13 runs (16 atoms, 180 k-points): from 16 s (bands at 64 k-points) to 50 s (bands at 320 k-points) on 16 vCPUs, summing to 7.2 min.", "BoltzTraP2, band interpolation and Boltzmann transport, 5 runs (16 atoms, 7 bands): from 7 s (64 irreducible k-points) to 32 s (2,496 irreducible k-points) on 4 vCPUs, summing to 62 s.", "Together these used 2.0 vCPU-hours."]}}